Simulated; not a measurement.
{"formula": "CuPdIrS4", "space_group": "Imma", "property": "Bader charges", "method": {"name": "r²SCAN, with Bader's analysis of the density", "program": "our DFT code", "known_error": "In our tests on over 100 crystals, our DFT code's and VASP's mean charges of an element differed by 0.01 e in the median, and by about 0.3 e at most, in perchlorates, where our DFT code's match a calculation with all the electrons."}, "notes": ["A Bader charge is not an oxidation state: in a salt it's usually smaller, and in an alloy it also counts how the atoms share the space.", "Our own script averages the atoms' charges, and gives any maximum of the density on a bond between two like atoms of a non-metal or metalloid to those atoms.", "Electrons between the atoms, as in an electride, count as an atom's unless the density has a maximum there.", "The values leave out spin–orbit coupling.", "The remaining notes are on the crystal's structure and ground state.", "r²SCAN puts Cu's and Ag's filled d levels too high, so such a compound's gap is typically 0.6 to 1.1 eV too narrow, and can close."], "structure": {"cell": {"a": 6.979, "b": 7.039, "c": 9.87}, "sites": [["Cu", "4e", 0, 0.25, 0.6256], ["Pd", "4c", 0.25, 0.25, 0.25], ["Ir", "4a", 0, 0, 0], ["S", "8h", 0, 0.0157, 0.2396], ["S", "8i", 0.2273, 0.25, 0.0066]], "relaxed_in": "r²SCAN", "starting_structure": "a calculated one from the Alexandria database"}, "values": {"mean_charges_e": {"Cu": 0.6, "Pd": 0.59, "Ir": 0.65, "S": -0.46}, "mean_basin_volumes_Å3": {"Cu": 14.3, "Pd": 13.9, "Ir": 15.2, "S": 19.5}}, "ground_state": {"method": "r²SCAN", "program": "our DFT code", "energy_above_hull_meV_per_atom": 25, "magnetic_order": "none"}, "run_times": {"this_property": ["Our DFT code, r²SCAN single point with Bader charges (14 atoms, 7×7×7 k-mesh): 13 s on 16 vCPUs (AMD EPYC)."]}}